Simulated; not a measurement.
{"material": "amorphous SiO₂/largely crystalline HfO₂ with an oxide layer of 75% Ga and 25% Be", "family": "dipole layers between amorphous silica and largely crystalline hafnia", "design": {"dopant": "Be", "codopant": "Ga", "share": 75}, "added_cations_1e14_per_cm2": {"Be": 1.81, "Ga": 5.44}, "method": "Learned potentials made this structure. NEP89 quenched the two films, and PET-MAD relaxed them, and then, with every mass set to 25 u, melted the middle of the stack at 5000 K, held it at 3200 K for 4.5 ps, cooled it to 1400 K in 9 ps and then to 100 K, and relaxed it. r²SCAN at 500 eV (PAW, Γ point, dipole correction) then relaxed it for up to 12 steps, towards 0.12 eV/Å. Atoms tagged 0 stayed where the potentials put them, and those tagged 2 moved as one body. The undoped stacks' and crystalline oxides' values were calculated beforehand in the DFT code, with the same PAW files. A threshold shift is the vacuum step of a blank, which is the same stack with a layer of HfO₂, less this stack's.", "check_against_measurements": "This method missed its check: for six elements, differences between mean shifts were 0.32 V off, where 0.25 was allowed and predicting no change gives 0.44. That supports a large change's direction, and not its size. The other quantities are unchecked. No measured shift was compared for Be. No measured shift was compared for Ga.", "limits": "There is no silicon channel, gate metal or fixed charge, and the layer was put at the interface by hand. The potentials have no explicit long-range electrostatics. PET-MAD's energies favour large dipoles more than r²SCAN's do, so it probably exaggerates differences between layers. The slab's free faces can set its gap. The melt's height is fixed by an assumed volume for each oxide, which the added thickness mostly repeats.", "note": "This is one small glass. Its step scatters from glass to glass by 0.6 to 1.2 V, depending on the layer, so only the mean of many is a prediction. A state's shares are as the DFT code divides it among the atoms, and another division would give other shares.", "zero_of_the_shifts": "The blank only adds HfO₂ to HfO₂, which should shift nothing, yet its vacuum step lies 0.26 ± 0.05 V from that of the stack with no layer, for an unknown cause. So the zero of these shifts is unsure by about that much, and those from the blank were mostly more negative than the measured ones.", "threshold_shift_of_all_cells_V": {"mean": 0.163, "standard_error": 0.08, "cells": 128, "mean_from_the_stack_with_no_layer": 0.428}, "r2SCAN": {"vacuum_step_hafnia_less_silica_eV": 0.32, "slab_gap_eV": 2.877, "highest_filled_state_shares": {"O": 0.96, "Si": 0.0, "Hf": 0.04, "Be": 0.0, "Ga": 0.0}, "lowest_empty_state_shares": {"O": 0.55, "Si": 0.05, "Hf": 0.07, "Be": 0.02, "Ga": 0.31}, "threshold_shift_V": -1.864, "largest_force_left_eV_per_angstrom": 0.079, "dopants": {"Be": {"effective_coordination_number": 3.45, "oxygen_bond_angstrom": 1.589, "share_of_its_oxygens_on_Si": 0.43, "share_of_its_oxygens_on_Hf": 0.57}, "Ga": {"effective_coordination_number": 4.06, "oxygen_bond_angstrom": 1.874, "share_of_its_oxygens_on_Si": 0.52, "share_of_its_oxygens_on_Hf": 0.52}}, "Si_O_Si_bridges": 41, "oxygens_on_one_Si": 14, "O_O_bonds": 0}, "structure_from_the_learned_potentials": {"cell_angstrom": [10.5, 10.5, 28.0], "elements": "O Si Si Si O O O Si O O O O O O O Si O O Si Si O O Si O O Si O O Si O Si O Si O Si O O O Si O O O O O Si Si O O O Si O O O O Si O O Si O O O O O Si O Si O Si Si Si O O O O O Hf O Hf O O Hf Hf Hf Hf Hf O O O Hf O O O O Hf O Hf O O O O O O O O O O O O O Hf O Hf Hf O Hf Hf O O O O Hf Hf O O O Hf O O Hf O Hf Hf Hf O O O Hf O O O O Hf O O O Be O O O Ga Ga Be Ga O O Ga Ga O O O O Ga O", "tags": "1110101001101010110001001000111010000111111011110110101010000101001110101111211111112121212222212212122212221221222111112111222111222211221221211111111111111111111", "positions_angstrom": [[0.521, 9.537, 12.211], [5.513, 9.024, 9.811], [0.854, 10.408, 13.539], [6.634, 8.382, 7.261], [6.122, 1.416, 12.056], [3.826, 2.789, 8.576], [4.886, 7.537, 10.009], [9.465, 2.589, 8.029], [0.504, 2.255, 7.565], [6.835, 6.765, 13.712], [0.308, 5.203, 9.664], [0.215, 10.23, 7.522], [2.218, 8.565, 10.513], [9.564, 5.928, 5.841], [6.12, 9.458, 11.231], [0.152, 10.073, 5.887], [10.419, 3.888, 11.857], [7.401, 3.527, 10.851], [8.408, 1.641, 5.592], [4.251, 2.934, 7.036], [5.741, 6.997, 7.263], [1.878, 9.584, 14.434], [5.97, 5.375, 7.184], [7.142, 5.053, 6.12], [6.032, 5.554, 11.128], [5.689, 0.572, 5.854], [8.088, 7.968, 6.718], [10.138, 7.206, 8.152], [0.309, 3.726, 10.289], [1.488, 6.954, 12.512], [7.117, 4.94, 10.078], [8.391, 1.663, 7.227], [3.381, 3.639, 9.895], [6.766, 9.087, 8.703], [2.854, 0.858, 5.9], [1.548, 0.157, 5.228], [4.211, 0.313, 5.184], [1.556, 0.504, 9.675], [9.851, 6.503, 9.572], [9.377, 6.258, 13.192], [3.607, 5.27, 9.908], [9.965, 0.094, 14.342], [1.827, 3.233, 10.121], [4.683, 4.481, 6.737], [0.995, 8.154, 11.515], [2.792, 10.072, 10.248], [4.213, 9.929, 9.414], [9.712, 2.672, 9.65], [3.076, 2.492, 5.975], [7.142, 2.738, 12.246], [8.347, 5.957, 9.886], [6.43, 4.784, 8.62], [10.235, 7.588, 10.685], [9.149, 4.119, 7.632], [4.55, 6.213, 10.842], [2.651, 0.53, 7.51], [0.054, 3.905, 14.416], [9.586, 7.378, 6.618], [9.504, 0.503, 5.193], [8.792, 3.213, 5.193], [6.974, 1.133, 5.003], [4.265, 3.17, 11.144], [6.045, 9.573, 6.348], [6.273, 10.273, 12.598], [5.433, 1.809, 6.891], [8.686, 4.574, 6.138], [8.443, 2.068, 12.855], [8.525, 9.895, 14.582], [8.334, 6.769, 14.31], [1.196, 0.878, 8.144], [7.917, 0.3, 15.752], [10.424, 8.464, 5.721], [8.176, 5.296, 18.728], [5.256, 2.542, 19.32], [8.311, 2.655, 19.291], [3.731, 5.696, 16.509], [10.146, 1.299, 21.182], [2.248, 3.058, 14.54], [4.877, 7.817, 19.401], [5.079, 5.078, 17.845], [5.174, 1.337, 17.74], [9.882, 3.953, 18.927], [10.463, 9.142, 18.902], [6.501, 8.867, 18.753], [6.646, 5.078, 22.57], [5.375, 1.553, 15.65], [4.898, 9.03, 22.935], [0.043, 5.339, 17.569], [4.898, 7.662, 21.464], [1.178, 2.105, 15.921], [3.142, 3.827, 20.984], [6.646, 6.545, 21.176], [10.15, 3.827, 20.987], [10.146, 5.076, 22.573], [3.144, 1.298, 21.179], [8.408, 1.367, 17.379], [4.893, 3.78, 22.935], [1.399, 9.026, 22.936], [7.008, 7.729, 17.256], [10.145, 6.546, 21.18], [7.043, 0.319, 18.375], [1.398, 3.779, 22.947], [1.395, 0.969, 22.997], [8.396, 0.973, 22.996], [3.795, 2.002, 13.83], [8.393, 6.224, 22.994], [6.653, 3.825, 20.987], [4.897, 0.971, 22.989], [2.306, 4.367, 16.148], [4.897, 2.412, 21.463], [6.654, 9.075, 20.981], [1.53, 1.263, 17.812], [1.396, 7.661, 21.461], [1.395, 6.223, 22.994], [8.397, 7.663, 21.462], [8.764, 6.774, 17.416], [2.221, 9.763, 17.088], [8.704, 8.301, 14.812], [1.0, 2.708, 19.128], [1.378, 7.794, 19.375], [10.146, 10.323, 22.567], [3.106, 8.86, 18.845], [4.729, 9.954, 18.164], [6.768, 2.977, 17.06], [3.148, 6.547, 21.18], [6.649, 10.326, 22.566], [10.148, 9.075, 20.98], [10.018, 0.327, 17.822], [6.482, 4.105, 18.844], [8.591, 8.148, 19.221], [1.396, 2.414, 21.471], [8.398, 2.416, 21.468], [3.145, 10.322, 22.566], [8.401, 3.781, 22.945], [1.596, 10.376, 19.337], [8.486, 5.867, 15.653], [3.145, 5.075, 22.571], [6.65, 1.297, 21.176], [4.937, 4.794, 15.022], [4.898, 6.223, 22.997], [8.4, 9.029, 22.937], [1.728, 8.265, 15.963], [3.146, 9.074, 20.979], [10.436, 8.051, 17.032], [5.099, 10.209, 13.66], [2.761, 6.295, 13.375], [2.858, 6.838, 14.879], [1.135, 1.542, 13.2], [6.472, 3.685, 13.426], [0.422, 5.359, 13.046], [10.088, 2.564, 13.198], [4.655, 0.869, 14.512], [5.654, 5.486, 13.384], [3.025, 7.363, 17.34], [9.537, 3.023, 17.094], [5.972, 3.283, 15.376], [0.347, 4.027, 16.28], [7.712, 9.99, 13.183], [3.345, 1.861, 17.502], [2.188, 4.724, 13.36], [3.186, 0.233, 11.651], [4.127, 1.663, 12.056], [4.157, 6.273, 12.448]]}, "structure_after_r2SCAN": {"cell_angstrom": [10.5, 10.5, 28.0], "elements": "O Si Si Si O O O Si O O O O O O O Si O O Si Si O O Si O O Si O O Si O Si O Si O Si O O O Si O O O O O Si Si O O O Si O O O O Si O O Si O O O O O Si O Si O Si Si Si O O O O O Hf O Hf O O Hf Hf Hf Hf Hf O O O Hf O O O O Hf O Hf O O O O O O O O O O O O O Hf O Hf Hf O Hf Hf O O O O Hf Hf O O O Hf O O Hf O Hf Hf Hf O O O Hf O O O O Hf O O O Be O O O Ga Ga Be Ga O O Ga Ga O O O O Ga O", "tags": "1110101001101010110001001000111010000111111011110110101010000101001110101111211111112121212222212212122212221221222111112111222111222211221221211111111111111111111", "positions_angstrom": [[0.586, 9.564, 12.219], [5.526, 9.062, 9.828], [0.924, 10.473, 13.523], [6.634, 8.382, 7.261], [6.172, 1.496, 12.071], [3.826, 2.789, 8.576], [4.9, 7.582, 10.054], [9.465, 2.589, 8.029], [0.504, 2.255, 7.565], [6.946, 6.874, 13.677], [0.309, 5.216, 9.676], [0.215, 10.23, 7.522], [2.243, 8.602, 10.493], [9.564, 5.928, 5.841], [6.151, 9.551, 11.22], [0.152, 10.073, 5.887], [10.466, 3.9, 11.881], [7.438, 3.568, 10.842], [8.408, 1.641, 5.592], [4.251, 2.934, 7.036], [5.741, 6.997, 7.263], [1.896, 9.649, 14.466], [5.97, 5.375, 7.184], [7.142, 5.053, 6.12], [6.074, 5.599, 11.12], [5.689, 0.572, 5.854], [8.088, 7.968, 6.718], [10.138, 7.206, 8.152], [0.322, 3.74, 10.308], [1.566, 6.976, 12.486], [7.137, 4.97, 10.071], [8.391, 1.663, 7.227], [3.398, 3.655, 9.905], [6.766, 9.087, 8.703], [2.854, 0.858, 5.9], [1.548, 0.157, 5.228], [4.211, 0.313, 5.184], [1.566, 0.527, 9.672], [9.872, 6.525, 9.587], [9.508, 6.349, 13.251], [3.65, 5.287, 9.922], [10.004, 0.255, 14.25], [1.842, 3.263, 10.111], [4.683, 4.481, 6.737], [1.044, 8.178, 11.519], [2.816, 10.107, 10.248], [4.231, 9.96, 9.399], [9.726, 2.686, 9.647], [3.076, 2.492, 5.975], [7.19, 2.817, 12.265], [8.357, 5.997, 9.861], [6.43, 4.784, 8.62], [10.276, 7.615, 10.685], [9.149, 4.119, 7.632], [4.585, 6.238, 10.868], [2.651, 0.53, 7.51], [0.134, 3.95, 14.434], [9.586, 7.378, 6.618], [9.504, 0.503, 5.193], [8.792, 3.213, 5.193], [6.974, 1.133, 5.003], [4.283, 3.177, 11.142], [6.045, 9.573, 6.348], [6.32, 10.355, 12.596], [5.433, 1.809, 6.891], [8.686, 4.574, 6.138], [8.492, 2.167, 12.878], [8.594, 10.012, 14.568], [8.43, 6.884, 14.325], [1.196, 0.878, 8.144], [8.028, 0.41, 15.761], [10.424, 8.464, 5.721], [8.267, 5.41, 18.762], [5.344, 2.643, 19.336], [8.414, 2.769, 19.316], [3.806, 5.783, 16.556], [10.246, 1.422, 21.214], [2.317, 3.11, 14.59], [4.976, 7.939, 19.427], [5.162, 5.169, 17.877], [5.258, 1.454, 17.754], [9.97, 4.075, 18.96], [10.56, 9.254, 18.941], [6.592, 8.998, 18.794], [6.746, 5.201, 22.603], [5.506, 1.658, 15.649], [4.998, 9.153, 22.967], [0.139, 5.438, 17.567], [4.998, 7.785, 21.497], [1.216, 2.174, 15.942], [3.242, 3.951, 21.017], [6.746, 6.669, 21.208], [10.25, 3.95, 21.02], [10.246, 5.2, 22.606], [3.244, 1.421, 21.212], [8.509, 1.472, 17.412], [4.993, 3.904, 22.968], [1.499, 9.15, 22.969], [7.099, 7.879, 17.276], [10.245, 6.669, 21.213], [7.135, 0.433, 18.387], [1.498, 3.903, 22.98], [1.495, 1.092, 23.03], [8.496, 1.096, 23.028], [3.868, 2.072, 13.859], [8.492, 6.348, 23.026], [6.753, 3.948, 21.02], [4.997, 1.094, 23.022], [2.397, 4.434, 16.169], [4.997, 2.535, 21.496], [6.754, 9.198, 21.014], [1.626, 1.365, 17.854], [1.496, 7.784, 21.494], [1.495, 6.346, 23.027], [8.497, 7.787, 21.495], [8.83, 6.896, 17.457], [2.276, 9.839, 17.127], [8.821, 8.423, 14.793], [1.095, 2.832, 19.129], [1.473, 7.916, 19.401], [10.246, 10.447, 22.6], [3.212, 8.96, 18.881], [4.814, 10.079, 18.196], [6.858, 3.092, 17.093], [3.248, 6.67, 21.212], [6.748, 10.45, 22.599], [10.248, 9.199, 21.013], [10.112, 0.441, 17.859], [6.576, 4.207, 18.882], [8.686, 8.258, 19.247], [1.495, 2.537, 21.503], [8.498, 2.539, 21.501], [3.245, 10.446, 22.599], [8.501, 3.904, 22.978], [1.703, 10.499, 19.372], [8.532, 6.005, 15.682], [3.245, 5.199, 22.604], [6.75, 1.421, 21.209], [5.063, 4.922, 15.078], [4.998, 6.346, 23.03], [8.5, 9.153, 22.97], [1.795, 8.339, 16.016], [3.245, 9.198, 21.012], [10.505, 8.155, 17.066], [5.145, 10.3, 13.658], [2.824, 6.341, 13.405], [2.913, 6.898, 14.898], [1.243, 1.599, 13.18], [6.522, 3.783, 13.428], [0.502, 5.377, 13.067], [10.156, 2.57, 13.26], [4.757, 0.966, 14.538], [5.739, 5.596, 13.435], [3.116, 7.454, 17.368], [9.592, 3.148, 17.116], [6.078, 3.395, 15.411], [0.423, 4.104, 16.305], [7.755, 10.07, 13.179], [3.434, 1.961, 17.442], [2.269, 4.771, 13.382], [3.226, 0.272, 11.641], [4.166, 1.691, 12.097], [4.223, 6.313, 12.479]]}, "run_times": ["melt and quench of 2 cells with the learned potential PET-MAD, 64 runs (163 atoms): 2,956 to 6,486 s each on 4 vCPUs (AMD EPYC).", "r²SCAN relaxation, 128 runs (163 atoms): 114 to 1,093 s each on 16 vCPUs (AMD EPYC, Intel Xeon).", "HSE06 single point, 4 runs (163 atoms): 380 to 1,127 s each on 16 vCPUs (AMD EPYC, Intel Xeon)."]}